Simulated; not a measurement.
{"formula": "Ca3MgPd3", "space_group": "Cmcm", "property": "orbital make-up of the electronic states", "method": {"name": "r²SCAN, with Löwdin's projections of the states", "program": "our DFT code", "known_error": "In our tests on 61 crystals, our DFT code and VASP agreed within 0.05 eV on a centre and 1 point on a share nine times in ten, but another choice of orbitals often changes a share by 10 to 60% of itself, and typically moves a centre by 0.1 eV, or by 0.3 for an early metal's d and 0.7 for a metal's p."}, "notes": ["Our DFT code projects the states on free atoms' orbitals, made orthogonal by Löwdin's method, and our own script averages over energy, so counts and shares are approximate.", "A shell's centre is the mean energy of the middle 80% of its filled states, over all its element's atoms, and its marks are the means around their 10% and 90% points. Its count includes its share of the bonds, so a formally empty shell has one too.", "Energies are from the Fermi level, and states are counted down to −12 eV. A shell may have gaps between its marks, so its centre is a mean and needn't be a level. Weight in a distant band can pull a mark far out, and the centre too.", "Densities of states are of both spins, and are converged to about 5%, except beside narrow peaks and in dips. Those at the Fermi level are averaged over about 0.1 eV, so beside a steep edge they take in its tail.", "The empty d shell of Ca is projected on for the shares, and not for the counts.", "The d shell of Ca is wide enough to take in part of the neighbours' states, so its weight at the Fermi level can be too high."], "caution": "Some of these results are doubtful; see the notes after them.", "values": {"filled_shells": {"Pd 4d": {"electrons_per_atom": 9.7, "centre_eV": -2.98, "lower_mark_eV": -3.8, "upper_mark_eV": -2.1}}, "states_at_the_fermi_level_per_eV_per_atom": 0.36, "mean_states_per_eV_per_atom_in_ranges_from_the_fermi_level": {"−1.5 to 0 eV": 0.34, "−0.3 to 0 eV": 0.37, "0 to 0.3 eV": 0.36, "0 to 1.5 eV": 0.55}, "shares_at_the_fermi_level_percent": {"Ca 3d": 36, "Pd 4d": 13, "the rest": 52}, "states_at_the_fermi_level_per_eV_per_atom_of_its_element": {"Ca 3d": 0.3, "Pd 4d": 0.11}}, "structure": {"cell": {"a": 4.279, "b": 10.675, "c": 14.08}, "sites": [["Ca", "4c", 0, 0.016, 0.25], ["Ca", "8f", 0, 0.294, 0.1071], ["Mg", "4a", 0, 0, 0], ["Pd", "4c", 0, 0.7231, 0.25], ["Pd", "8f", 0, 0.417, 0.5888]], "relaxed_in": "r²SCAN", "starting_structure": "a calculated one from the Alexandria database"}, "ground_state": {"method": "r²SCAN", "program": "our DFT code", "energy_above_hull_meV_per_atom": 0, "magnetic_order": "none"}, "notes_on_the_results": {"notes": ["Within 1.5 eV of the Fermi level the density of states, per eV and atom and averaged over about 0.1 eV, is highest (0.85) at the upper end of that range. Within 1.5 eV of the Fermi level it is lowest (0.20) at the lower end of that range.", "The rest of the states lies in shells that aren't named, such as most elements' outer s, or in no orbital, as between the atoms. At the Fermi level it is so large that the named shells are a poor description. Most metals' empty p shells aren't projected on, so their neighbours' counts and shares take in part of that weight."]}, "run_times": {"this_property": ["Our DFT code, r²SCAN single point with density of states, 2 runs (14 atoms, 243 k-points, 1,445-point k-mesh for the density of states): 51 to 66 s each on 16 vCPUs (AMD EPYC).", "Of these, the runs added for the analysis of the shells (methods run: r²SCAN) used 18 vCPU-minutes.", "Of these, the runs added for the analysis of the Fermi level (methods run: r²SCAN) used 14 vCPU-minutes.", "A calculation may also rest on runs that weren't added for it."]}}